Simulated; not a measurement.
{"formula": "CsRb3Au2P2", "space_group": "Pm", "property": "spin–orbit splittings at the band edges", "method": {"name": "r²SCAN with spin–orbit coupling", "program": "dft", "known_error": "In our tests on 11 semiconductors with no atom heavier than tellurium, r²SCAN's split-off energies were typically 5% under the measured ones (in Carrier and Wei, arXiv:cond-mat/0403409), while its gaps are usually too narrow, and its spin splittings have had only one test against measurement (Sakano et al., arXiv:1205.3005)."}, "notes": ["The bands, and so the gap, were made self-consistent with spin–orbit coupling, with no atom moved.", "Coordinates of k are in the reciprocal axes of the conventional cell."], "caution": "The crystal's structure or ground state is in some doubt; see the notes after the results.", "values": {"r²SCAN_gap_without_the_coupling_eV": 1.06, "r²SCAN_gap_with_the_coupling_eV": 0.99, "valence_top_at": "near k = (0, 0.01, 0)", "conduction_bottom_at": "near k = (0, 0.01, 0)", "valence_spin_splitting_meV": 0, "valence_spin_splitting_coefficient_α_eV_Å": "under 0.05", "conduction_spin_splitting_meV": 6, "conduction_spin_splitting_coefficient_α_eV_Å": 0.3}, "structure": {"cell": {"a": 6.341, "b": 6.34, "c": 6.513, "beta": 107.67}, "sites": [["Cs", "1a", 0, 0, 0], ["Rb", "1a", 0.3481, 0, 0.6629], ["Rb", "1b", 0.0667, 0.5, 0.356], ["Rb", "1b", 0.7218, 0.5, 0.6927], ["Au", "2c", 0.5374, 0.2511, 0.1795], ["P", "1a", 0.7615, 0, 0.4272], ["P", "1b", 0.3054, 0.5, 0.9354]], "relaxed_in": "r²SCAN+rVV10", "starting_structure": "a calculated one from the Open Quantum Materials Database"}, "ground_state": {"method": "r²SCAN+rVV10", "program": "dft", "energy_above_hull_meV_per_atom": 6, "magnetic_order": "none"}, "notes_on_the_results": {"notes": ["Without the coupling, neither edge is a threefold level that lies clear of the other bands, so no split-off energy is given.", "Spins at the valence edge: the band's two branches lie within 1 meV of each other. Near Γ they have no splitting that is linear in k, or one with a coefficient under 0.05 eV Å. The fit gives about 0.048, which is too small to be resolved here.", "Spins at the conduction edge: the band's two branches lie 6.2 meV apart. The edge lies 0.010 Å⁻¹ from Γ, where time reversal makes them meet, and 1.2 meV lower than the band there. Near Γ they part by 2αk, with a linear coefficient α of 0.30 eV Å along [0 1 0], 0.09 along [3 0 1], and next to nothing at right angles to both. The spins keep mostly to one axis, roughly along [3 0 −1]. Their component along it makes up 92% of their squared length, with each direction of k weighted by its splitting squared. Rashba's pattern makes up 29% of the spins' squared length, with the same weights.", "The remaining notes are on the crystal's structure and ground state.", "At its size, the gap in r²SCAN+rVV10 is typically 20 to 40% too narrow, by our tests, and can be under half the real one."]}, "run_times": {"this_property": ["r²SCAN single point, 2 runs (8 atoms): 7 s (36 k-points) and 22 s (150 k-points) on 4 vCPUs (Intel Xeon).", "r²SCAN single point with band energies (8 atoms, 36 k-points, bands at 111 k-points): 9 s on 16 vCPUs (Intel Xeon).", "r²SCAN single point with band energies (8 atoms, 36 k-points, bands at 5 k-points): 9 s on 4 vCPUs (Intel Xeon).", "r²SCAN+SOC single point with band energies (8 atoms, 36 k-points, with a search for the band edges over many further k-points): 30 s on 16 vCPUs (Intel Xeon).", "Together these used 13 vCPU-minutes."]}}